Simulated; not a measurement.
{"formula": "NaLi2YSb2", "space_group": "P-3m1", "property": "electric field gradients and quadrupole couplings", "method": {"name": "r²SCAN", "program": "dft", "known_error": "In our tests on 74 crystals, 83 quadrupole couplings of various elements lay typically 10% from the measured ones, and within 25% four times in five, though small ones can be far off."}, "notes": ["The gradients are for atoms at rest. Vzz is the tensor's principal value of largest size. A coupling is the size of eQVzz/h, for the isotope's tabulated quadrupole moment Q (Stone, IAEA, INDC(NDS)-0833, 2021).", "Spin–orbit coupling is left out, which can move the gradients at and beside Sb. In our tests it moved some heavy elements' by next to nothing, and Bi's in Bi₂Se₃ by over half.", "The remaining notes are on the crystal's structure and ground state.", "With spin–orbit coupling a gap in r²SCAN is usually too narrow, so it needn't be nearer the real one than the gap without."], "caution": "The crystal's structure or ground state is in some doubt; see the notes after the results.", "values": {"sites": {"Na": {"Vzz_1e21_V_per_m2": -0.21, "asymmetry": 0.0, "isotope": "23Na", "quadrupole_coupling_size_MHz": 0.53, "highest_NQR_line_MHz": 0.265}, "Li": {"Vzz_1e21_V_per_m2": 0.052, "asymmetry": 0.0, "isotope": "7Li", "quadrupole_coupling_size_MHz": 0.05, "highest_NQR_line_MHz": 0.025}, "Y": {"Vzz_1e21_V_per_m2": -0.85, "asymmetry": 0.0}, "Sb": {"Vzz_1e21_V_per_m2": 1.18, "asymmetry": 0.0, "Vzz_axis": "along c", "isotope": "121Sb", "quadrupole_coupling_size_MHz": 15.5, "highest_NQR_line_MHz": 4.65}}}, "structure": {"cell": {"a": 4.619, "c": 7.405}, "sites": [["Na", "1a", 0, 0, 0], ["Li", "2d", "1/3", "2/3", 0.1652], ["Y", "1b", 0, 0, 0.5], ["Sb", "2d", "1/3", "2/3", 0.7397]], "relaxed_in": "r²SCAN", "starting_structure": "a calculated one, made by putting other elements into a structure from the Materials Project or the Crystallography Open Database and relaxing it with the learned potential PET-OMat"}, "ground_state": {"method": "r²SCAN", "program": "dft", "energy_above_hull_meV_per_atom": 0, "magnetic_order": "none"}, "notes_on_the_results": {"notes": ["By Löwdin's projections, Sb's p orbital along the axis of Vzz holds 1.51 electrons, and the two across it 1.50 each on average. These counts move charge from anions to cations, so they compare only between sites with like neighbours, and to about 0.03 electron. In our tests an imbalance of under 0.2 electron followed the gradient poorly.", "The remaining notes are on the crystal's structure and ground state.", "In r²SCAN, a gap as narrow as this crystal's is often half the real one, or less."]}, "run_times": {"this_property": ["r²SCAN single point with electric field gradients (6 atoms, 320 k-points): 7 s on 4 vCPUs (Intel Xeon).", "r²SCAN single point (6 atoms, 320 k-points): 10 s on 4 vCPUs (Intel Xeon).", "Together these used 68 vCPU-seconds."]}}